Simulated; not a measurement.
{"material": "amorphous TaYO₄ on monolayer WSe₂", "family": "amorphous insulators on monolayer channels", "design": {"channel": "WSe2", "host": "Y", "guest": "Ta", "share": 0.5, "nitrogen": 0}, "what": "one periodic stack of amorphous TaYO₄ and monolayer WSe₂, with two interfaces", "formula": "Ta19W12Y19H8O80Se24", "method": "A stack is periodic, with one perfect trigonal prismatic sheet of 12 formula units between the two faces of a film of the insulator. The film was melted and quenched alone by the learned potential PET-MAD, with every mass set to 25 u, and four hydrogens on each face, which extra anions balance (two H₂O in an oxide). Restraints kept it within 21 Å, the anions apart, and each hydrogen on an anion near its face. That potential, with D3's dispersion, laid the sheet on the film and set the stack's height. Then r²SCAN+rVV10 relaxed its atoms for up to about eight steps at Γ, and r²SCAN at one other k-point lined up the sheet and the film's middle by the potentials at their atoms. The insulator's edges are medians over 6 cells of the glass alone, which PET-MAD quenched and r²SCAN relaxed. They are from PBE0 with 1/ε∞ of exact exchange, in one snapshot of PET-MAD's zero-point and 300 K vibrations. The sheet is cut from the 2H crystal, as r²SCAN+rVV10 relaxes that. Its edges are the free sheet's in HSE06, each moved as spin–orbit coupling moves r²SCAN's. The code is our DFT code, but for the crystal, the spin–orbit shifts and the glass's ε∞, which are VASP's.", "check_against_measurements": {"summary": "This method failed its check, against 20 barriers for holes by photoemission on MoS₂ and WS₂ of one or more layers. A change of insulator was 1.31 eV off (root mean square), where 0.5 was allowed and predicting no change gives 1.28. The values were 1.0 eV off, and the worst, one each of TiO₂ and ZnO, 2.5 eV. Three changes of channel on silica were 0.95 eV off, against 0.57. Six conduction edges by internal photoemission were from 0.4 eV too low to 1.4 eV too high. These figures are from before hydrogen was tethered to the anions in the melt. The channel's gap, which the barrier for electrons subtracts, is unchecked, as are the density, the permittivity and the bonds.", "properties": {}}, "caveats": ["The barriers rest on the dipoles of the film's faces, which the potential and the assumed amount of hydrogen set, and the standard errors leave that out. The potential feels no long-range field, and nothing keeps a film unpolarised. So a stack's barriers are for the film's middle, between faces whose own can differ by 2 eV. An insulator that is grown on a sheet may meet it quite differently, and its screening of the sheet's gap isn't included.", "A stack has a gap if r²SCAN gives it over 0.3 eV at its one k-point. The others are averaged in, and the mean is unsound if they are the majority.", "By our own rule, a cell is partly crystallised if its cations' strongest Bragg peak is over half a perfect crystal's. Glassy ones have 0.15 to 0.4 of it, and some lie between.", "The hybrid's gaps of these glasses can miss those of real films by about 2 eV either way. Silica's is 9.9 eV against a measured 8.9 (Afanas'ev and Stesmans, 2000).", "The quick quench leaves defects in some films, such as molecules of water, or silicon with under four anions."], "this_stack": {"electron_barrier_ev": 1.62, "hole_barrier_ev": 2.551, "r2scan_gap_at_one_k_point_ev": 2.282}, "mean_of_all_stacks": {"electron_barrier_ev": 1.547, "hole_barrier_ev": 2.622, "percent_with_a_gap": 100.0}, "partly_crystallised": false, "strongest_bragg_peak_of_the_cations": 0.286, "closest_pair_across_without_hydrogen": {"atoms": "Se–O", "angstrom": 3.02}, "hydrogens_on_no_anion": 0, "oxygens_with_two_or_more_hydrogens": 0, "quench_ps": 14.4, "structure_from_learned_potential": {"lattice_angstrom": [[11.424, 0.0, 0.0], [-5.712, 9.894, 0.0], [0.0, 0.0, 25.992]], "sites_fractional": [["W", 0.144, 0.6405, 0.0582], ["Se", 0.8077, 0.3044, 0.9957], ["Se", 0.8097, 0.3059, 0.1226], ["W", 0.3098, 0.9729, 0.058], ["Se", 0.9767, 0.6376, 0.9938], ["Se", 0.977, 0.6409, 0.1215], ["W", 0.1439, 0.1405, 0.0574], ["Se", 0.8099, 0.8059, 0.9922], ["Se", 0.8103, 0.8066, 0.12], ["W", 0.3113, 0.473, 0.0585], ["Se", 0.9776, 0.1417, 0.9935], ["Se", 0.9756, 0.1379, 0.1209], ["W", 0.4769, 0.806, 0.0572], ["Se", 0.1443, 0.4736, 0.9956], ["Se", 0.1436, 0.4731, 0.1223], ["W", 0.4766, 0.3061, 0.0587], ["Se", 0.1444, 0.9736, 0.9934], ["Se", 0.1414, 0.9726, 0.121], ["W", 0.6434, 0.6395, 0.057], ["Se", 0.3118, 0.3071, 0.994], ["Se", 0.3092, 0.3056, 0.1224], ["W", 0.8094, 0.9724, 0.0564], ["Se", 0.4757, 0.6385, 0.9936], ["Se", 0.4785, 0.6408, 0.1216], ["W", 0.642, 0.1383, 0.0589], ["Se", 0.3097, 0.8065, 0.9938], ["Se", 0.3111, 0.8067, 0.1217], ["W", 0.8095, 0.4728, 0.0585], ["Se", 0.4769, 0.1398, 0.9946], ["Se", 0.4751, 0.1381, 0.1228], ["W", 0.9763, 0.806, 0.0566], ["Se", 0.6432, 0.4712, 0.9941], ["Se", 0.6435, 0.4744, 0.122], ["W", 0.9764, 0.3062, 0.0584], ["Se", 0.6425, 0.974, 0.9934], ["Se", 0.6435, 0.9705, 0.121], ["Y", 0.2919, 0.6373, 0.5802], ["O", 0.5842, 0.4041, 0.7305], ["O", 0.5319, 0.8779, 0.2994], ["Ta", 0.4838, 0.109, 0.3883], ["Ta", 0.0352, 0.1486, 0.7344], ["O", 0.2628, 0.5953, 0.6621], ["Ta", 0.5661, 0.5658, 0.3967], ["O", 0.5126, 0.9584, 0.4275], ["Y", 0.313, 0.4708, 0.7146], ["Y", 0.8592, 0.2442, 0.6332], ["O", 0.5347, 0.4185, 0.8334], ["Ta", 0.2192, 0.9457, 0.6], ["O", 0.3762, 0.1908, 0.2747], ["O", 0.428, 0.8672, 0.7271], ["O", 0.6796, 0.6752, 0.4681], ["O", 0.8055, 0.8639, 0.6572], ["Y", 0.9557, 0.0167, 0.6022], ["O", 0.9298, 0.7621, 0.2298], ["Y", 0.593, 0.9548, 0.5899], ["O", 0.9953, 0.6036, 0.3977], ["O", 0.9668, 0.2728, 0.2369], ["O", 0.2387, 0.6181, 0.7574], ["O", 0.0749, 0.2115, 0.8093], ["O", 0.0443, 0.8384, 0.6247], ["Ta", 0.2657, 0.7461, 0.6965], ["O", 0.8518, 0.086, 0.3126], ["O", 0.3321, 0.1331, 0.8532], ["Y", 0.7794, 0.8824, 0.8261], ["O", 0.5038, 0.1258, 0.7664], ["Y", 0.9521, 0.8271, 0.7088], ["O", 0.2427, 0.937, 0.2338], ["O", 0.6159, 0.1558, 0.875], ["Y", 0.4194, 0.7877, 0.3696], ["O", 0.8406, 0.3637, 0.3626], ["O", 0.5226, 0.0829, 0.5322], ["O", 0.0956, 0.3427, 0.7186], ["Y", 0.8819, 0.5678, 0.6131], ["O", 0.2688, 0.2528, 0.751], ["O", 0.4336, 0.8126, 0.5305], ["O", 0.1636, 0.3507, 0.8844], ["O", 0.9438, 0.5203, 0.2805], ["O", 0.8914, 0.432, 0.4752], ["O", 0.3829, 0.8965, 0.8391], ["O", 0.8043, 0.0731, 0.5822], ["O", 0.36, 0.9525, 0.3448], ["O", 0.5771, 0.7551, 0.8666], ["Ta", 0.658, 0.6873, 0.647], ["Ta", 0.0843, 0.9246, 0.2558], ["Y", 0.7898, 0.2864, 0.2799], ["O", 0.868, 0.1292, 0.7082], ["O", 0.0987, 0.7296, 0.7157], ["O", 0.4156, 0.531, 0.7908], ["Y", 0.0524, 0.6366, 0.4901], ["Ta", 0.2565, 0.2852, 0.5932], ["O", 0.2436, 0.3403, 0.2712], ["O", 0.5464, 0.6107, 0.7061], ["O", 0.07, 0.8853, 0.3234], ["O", 0.7323, 0.8357, 0.2368], ["Ta", 0.7763, 0.407, 0.422], ["Y", 0.4345, 0.7487, 0.8031], ["O", 0.2916, 0.8225, 0.627], ["O", 0.3459, 0.0718, 0.6451], ["Ta", 0.3859, 0.9144, 0.484], ["O", 0.6354, 0.2278, 0.4314], ["Ta", 0.8607, 0.768, 0.4915], ["O", 0.2104, 0.6731, 0.3391], ["O", 0.6587, 0.5878, 0.5889], ["O", 0.7327, 0.3413, 0.588], ["O", 0.5434, 0.7479, 0.6152], ["O", 0.6385, 0.4007, 0.4937], ["O", 0.2584, 0.7538, 0.4467], ["O", 0.3446, 0.3404, 0.655], ["O", 0.7128, 0.5245, 0.3977], ["O", 0.6241, 0.2702, 0.2322], ["O", 0.9641, 0.3904, 0.8998], ["O", 0.3224, 0.4533, 0.5574], ["Y", 0.1577, 0.8407, 0.388], ["O", 0.0828, 0.2525, 0.6067], ["Ta", 0.5866, 0.2705, 0.5438], ["O", 0.7582, 0.6909, 0.7881], ["O", 0.9015, 0.3202, 0.7984], ["O", 0.6394, 0.8956, 0.7798], ["Ta", 0.9671, 0.2599, 0.8512], ["Y", 0.6443, 0.0507, 0.7316], ["O", 0.0053, 0.8114, 0.4485], ["Y", 0.3072, 0.3101, 0.8331], ["Ta", 0.4539, 0.0792, 0.8355], ["O", 0.8919, 0.6548, 0.533], ["O", 0.6784, 0.0771, 0.2332], ["Y", 0.0155, 0.4743, 0.7393], ["Ta", 0.0337, 0.524, 0.3393], ["O", 0.4447, 0.298, 0.5637], ["Y", 0.4586, 0.0515, 0.2634], ["O", 0.3258, 0.0165, 0.4403], ["O", 0.5985, 0.155, 0.3287], ["O", 0.0558, 0.3691, 0.3297], ["O", 0.4331, 0.4757, 0.4437], ["Ta", 0.0669, 0.2278, 0.293], ["Y", 0.5252, 0.5088, 0.5208], ["Ta", 0.591, 0.5314, 0.7765], ["O", 0.8913, 0.9125, 0.5294], ["O", 0.4779, 0.4677, 0.3353], ["O", 0.416, 0.2275, 0.3777], ["Y", 0.4102, 0.2162, 0.7079], ["O", 0.1812, 0.0931, 0.5753], ["O", 0.9457, 0.9709, 0.7686], ["O", 0.0752, 0.0596, 0.6823], ["O", 0.0509, 0.0697, 0.2491], ["O", 0.5669, 0.7224, 0.3799], ["O", 0.9203, 0.4429, 0.6678], ["O", 0.801, 0.6403, 0.6741], ["O", 0.1551, 0.1814, 0.3466], ["Ta", 0.7056, 0.962, 0.2737], ["O", 0.6423, 0.0977, 0.6533], ["Ta", 0.3405, 0.2836, 0.3223], ["O", 0.8337, 0.0867, 0.8671], ["O", 0.0888, 0.5847, 0.5646], ["O", 0.2358, 0.8891, 0.5328], ["H", 0.7914, 0.7973, 0.2343], ["H", 0.9471, 0.2249, 0.2046], ["H", 0.5841, 0.3267, 0.2352], ["H", 0.919, 0.6762, 0.2415], ["H", 0.8895, 0.4065, 0.896], ["H", 0.1752, 0.4067, 0.9141], ["H", 0.5534, 0.7039, 0.8981], ["H", 0.6754, 0.118, 0.8791]]}, "structure_after_r2scan": {"lattice_angstrom": [[11.424, 0.0, 0.0], [-5.712, 9.894, 0.0], [0.0, 0.0, 25.992]], "sites_fractional": [["W", 0.1172, 0.5924, 0.0644], ["Se", 0.7816, 0.256, 0.0006], ["Se", 0.7838, 0.2581, 0.1287], ["W", 0.2838, 0.9247, 0.0644], ["Se", 0.9503, 0.5906, 0.9998], ["Se", 0.9499, 0.5918, 0.1284], ["W", 0.1173, 0.0929, 0.0637], ["Se", 0.7834, 0.7579, 0.9987], ["Se", 0.7827, 0.7578, 0.127], ["W", 0.285, 0.4248, 0.0646], ["Se", 0.9507, 0.0929, 0.9992], ["Se", 0.949, 0.0905, 0.1276], ["W", 0.4496, 0.7577, 0.0636], ["Se", 0.1188, 0.4261, 0.0013], ["Se", 0.1178, 0.4253, 0.1286], ["W", 0.45, 0.2578, 0.0646], ["Se", 0.1177, 0.9255, 0.9998], ["Se", 0.1153, 0.9253, 0.1275], ["W", 0.6166, 0.5911, 0.0632], ["Se", 0.285, 0.2589, 0.9997], ["Se", 0.2831, 0.2577, 0.129], ["W", 0.7829, 0.9245, 0.063], ["Se", 0.4494, 0.5907, 0.9993], ["Se", 0.4515, 0.5922, 0.1283], ["W", 0.6163, 0.0906, 0.0647], ["Se", 0.2827, 0.7583, 0.9997], ["Se", 0.2842, 0.7583, 0.1287], ["W", 0.7836, 0.4242, 0.0642], ["Se", 0.4503, 0.0914, 0.0003], ["Se", 0.45, 0.0906, 0.1291], ["W", 0.9494, 0.7576, 0.0635], ["Se", 0.6165, 0.4229, 0.9997], ["Se", 0.6174, 0.4259, 0.1283], ["W", 0.9501, 0.2585, 0.064], ["Se", 0.6158, 0.9252, 0.9993], ["Se", 0.6163, 0.9228, 0.128], ["Y", 0.3021, 0.6594, 0.5773], ["O", 0.5855, 0.418, 0.7279], ["O", 0.512, 0.8831, 0.2987], ["Ta", 0.4925, 0.1227, 0.3916], ["Ta", 0.0454, 0.1579, 0.7353], ["O", 0.2695, 0.609, 0.6581], ["Ta", 0.5979, 0.615, 0.386], ["O", 0.5227, 0.9709, 0.428], ["Y", 0.3141, 0.4794, 0.7083], ["Y", 0.8994, 0.2537, 0.6411], ["O", 0.5415, 0.4451, 0.8305], ["Ta", 0.2339, 0.9639, 0.5973], ["O", 0.3976, 0.2093, 0.2764], ["O", 0.4285, 0.8816, 0.7256], ["O", 0.7009, 0.715, 0.4585], ["O", 0.8196, 0.8805, 0.6534], ["Y", 0.9775, 0.0307, 0.598], ["O", 0.9355, 0.7626, 0.2305], ["Y", 0.6145, 0.9921, 0.5868], ["O", 0.9945, 0.6088, 0.4003], ["O", 0.9724, 0.2662, 0.2401], ["O", 0.2425, 0.6268, 0.7529], ["O", 0.084, 0.2305, 0.8077], ["O", 0.061, 0.8682, 0.6232], ["Ta", 0.2701, 0.7575, 0.6935], ["O", 0.8534, 0.083, 0.3191], ["O", 0.3377, 0.1535, 0.8477], ["Y", 0.7843, 0.8972, 0.8208], ["O", 0.5099, 0.1426, 0.7642], ["Y", 0.9553, 0.8351, 0.7046], ["O", 0.253, 0.9445, 0.2386], ["O", 0.6185, 0.1744, 0.8738], ["Y", 0.4241, 0.7952, 0.3713], ["O", 0.8397, 0.3693, 0.3686], ["O", 0.5203, 0.0959, 0.5301], ["O", 0.0898, 0.3497, 0.7094], ["Y", 0.8647, 0.5593, 0.6071], ["O", 0.2691, 0.2691, 0.7464], ["O", 0.4533, 0.831, 0.5291], ["O", 0.1715, 0.3788, 0.8801], ["O", 0.9502, 0.5178, 0.284], ["O", 0.8844, 0.4585, 0.4792], ["O", 0.3892, 0.9135, 0.8358], ["O", 0.827, 0.0926, 0.5847], ["O", 0.3655, 0.9659, 0.3489], ["O", 0.5826, 0.7558, 0.8596], ["Ta", 0.663, 0.71, 0.6418], ["Ta", 0.0896, 0.9257, 0.2563], ["Y", 0.803, 0.2736, 0.287], ["O", 0.871, 0.1319, 0.7146], ["O", 0.0991, 0.7347, 0.7125], ["O", 0.4151, 0.543, 0.7844], ["Y", 0.0614, 0.6569, 0.4918], ["Ta", 0.2791, 0.307, 0.5847], ["O", 0.2492, 0.3488, 0.274], ["O", 0.5495, 0.6241, 0.7004], ["O", 0.0698, 0.8856, 0.3237], ["O", 0.7309, 0.8298, 0.2447], ["Ta", 0.7842, 0.4422, 0.4222], ["Y", 0.4362, 0.7605, 0.8003], ["O", 0.2988, 0.8369, 0.6254], ["O", 0.3622, 0.0882, 0.6428], ["Ta", 0.3945, 0.926, 0.4845], ["O", 0.6336, 0.2495, 0.4431], ["Ta", 0.875, 0.7943, 0.4889], ["O", 0.2118, 0.6764, 0.3437], ["O", 0.6541, 0.6185, 0.5805], ["O", 0.7112, 0.3641, 0.5714], ["O", 0.5569, 0.7858, 0.6173], ["O", 0.6472, 0.452, 0.4786], ["O", 0.2665, 0.7647, 0.447], ["O", 0.3607, 0.3549, 0.648], ["O", 0.7358, 0.563, 0.3875], ["O", 0.6415, 0.2628, 0.2368], ["O", 0.9518, 0.3798, 0.9056], ["O", 0.3348, 0.4793, 0.5532], ["Y", 0.1641, 0.8477, 0.3872], ["O", 0.1032, 0.2659, 0.6018], ["Ta", 0.5893, 0.2911, 0.5198], ["O", 0.7643, 0.7077, 0.7802], ["O", 0.9178, 0.3522, 0.7979], ["O", 0.6395, 0.9048, 0.7757], ["Ta", 0.972, 0.2785, 0.8492], ["Y", 0.6445, 0.0631, 0.7293], ["O", 0.0194, 0.8291, 0.4479], ["Y", 0.3133, 0.332, 0.83], ["Ta", 0.4583, 0.096, 0.8332], ["O", 0.9037, 0.6855, 0.5344], ["O", 0.6895, 0.0662, 0.2429], ["Y", 0.0193, 0.4926, 0.735], ["Ta", 0.0355, 0.5227, 0.3431], ["O", 0.4448, 0.3178, 0.5417], ["Y", 0.4698, 0.0528, 0.2667], ["O", 0.3356, 0.0315, 0.4425], ["O", 0.6094, 0.1589, 0.3351], ["O", 0.0504, 0.363, 0.3332], ["O", 0.4544, 0.5494, 0.4311], ["Ta", 0.0755, 0.2262, 0.2964], ["Y", 0.5312, 0.5428, 0.5092], ["Ta", 0.5941, 0.5499, 0.7714], ["O", 0.9123, 0.9464, 0.5225], ["O", 0.4953, 0.49, 0.3323], ["O", 0.4349, 0.2497, 0.3797], ["Y", 0.4147, 0.2299, 0.705], ["O", 0.202, 0.1101, 0.5704], ["O", 0.9623, 0.9811, 0.7684], ["O", 0.0837, 0.0744, 0.681], ["O", 0.0603, 0.0744, 0.2522], ["O", 0.6153, 0.7743, 0.3579], ["O", 0.9149, 0.4455, 0.6636], ["O", 0.8011, 0.6514, 0.6662], ["O", 0.1734, 0.1909, 0.3487], ["Ta", 0.6992, 0.9444, 0.2867], ["O", 0.6689, 0.1262, 0.6525], ["Ta", 0.3591, 0.302, 0.3225], ["O", 0.8367, 0.1021, 0.8586], ["O", 0.096, 0.5938, 0.5633], ["O", 0.2384, 0.8881, 0.5318], ["H", 0.7945, 0.7985, 0.2378], ["H", 0.9407, 0.2083, 0.2102], ["H", 0.6084, 0.3254, 0.2388], ["H", 0.9206, 0.6759, 0.2432], ["H", 0.8702, 0.3851, 0.905], ["H", 0.1798, 0.428, 0.9114], ["H", 0.5641, 0.6864, 0.8846], ["H", 0.6762, 0.135, 0.8786]]}, "definitions": "The barrier for holes is the channel's valence edge less the insulator's, and that for electrons is the insulator's conduction edge less the channel's. By our own rule, the glass's valence edge passes over one filled level for every 20 anions, which in oxides usually puts it 0.2 to 0.7 eV under the highest, and with nitrogen can put it further. Its conduction edge passes over up to as many empty levels that are spread over fewer than ten atoms.", "run_times": ["r²SCAN and HSE06 on the channel in our DFT code, 2 runs (3 to 12 atoms): 24 to 45 s each on 16 vCPUs (AMD EPYC, Intel Xeon).", "melt, quench and vibrations of the glass with PET-MAD, 6 runs (96 atoms): 1,339 to 1,531 s each on 4 vCPUs (AMD EPYC).", "r²SCAN relaxation of the glass in our DFT code, 6 runs (96 atoms): 94 to 526 s each on 16 vCPUs (AMD EPYC, Intel Xeon).", "levels of the glass in our DFT code, once with HSE06 and twice with dielectric-dependent PBE0, 6 runs (96 atoms): 187 to 313 s each on 16 vCPUs (AMD EPYC, Intel Xeon).", "melt and quench of the film with PET-MAD, 16 runs (126 atoms): 1,295 to 3,818 s each on 4 vCPUs (AMD EPYC).", "relaxation of the sheet on the film with PET-MAD and D3, 16 runs (162 atoms): 469 to 949 s each on 4 vCPUs (AMD EPYC).", "r²SCAN+rVV10 relaxation of the stack in our DFT code, 16 runs (162 atoms): 74 to 158 s each on 16 vCPUs (AMD EPYC)."]}